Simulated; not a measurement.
{"formula": "LaYAu", "space_group": "P4/nmm", "property": "optical response and colour of a metal", "method": {"name": "r²SCAN", "program": "dft", "known_error": "In our tests on 21 metals, its reflectance near 633 nm missed the measured one by 4 percentage points in the median, but by 19 to 28 in copper, TiN and AuAl₂, and in an earlier test by 38 in VN."}, "notes": ["The spectrum is that of independent particles, without local fields or spin–orbit coupling. The free electrons' damping isn't calculated, but taken as 0.1 eV. The transitions between bands are smeared by 0.1 eV, and their lifetimes, which would smooth peaks and dips, are left out.", "A reflectance is a flat surface's at normal incidence, and the colour is that of its mirror reflection in daylight. They and ε are means over polarisations. The film is free-standing and has that mean ε, and the sunlight is AM1.5G. The sphere is far smaller than the wavelength, and a value for a range is a mean over photon energy.", "r²SCAN puts the filled d bands of Au too high, so any transitions from them begin too low, in a true metal by some tenths of an eV. r²SCAN misplaces the f levels of La, so the transitions from or to them are unreliable.", "The lowest plasmon is taken as the first energy at which ε₁ rises through zero with an ε₂ under 2, or under 5 if that zero is sharp. The strongest peak of energy loss can lie far higher. Over 8 eV ε₁ often grazes zero, so the plasmon can be many eV wide, and another zero could have counted. Its energy hasn't been tested against measurement."], "structure": {"origin_choice": 2, "cell": {"a": 4.94, "c": 7.317}, "sites": [["La", "2c", 0.25, 0.25, 0.3846], ["Y", "2a", 0.75, 0.25, 0], ["Au", "2c", 0.25, 0.25, 0.7826]], "relaxed_in": "r²SCAN", "starting_structure": "a calculated one from the Alexandria database"}, "values": {"unscreened_plasma_energy_of_free_electrons_eV": 3.6, "least_unscreened_plasma_energy_over_polarisations_eV": 3.24, "polarisation_of_plasmon_and_onset": "along c", "lowest_plasmon_eV": 11.43, "interband_onset_eV": null, "reflectance_percent": {"450 nm": 50, "550 nm": 58, "633 nm": 59, "650 nm": 58}, "permittivity_at_633_nm": {"ε1": -3.9, "ε2": 21}, "interband_ε2": {"0.5 eV": 29, "0.75 eV": 14, "1 eV": 19, "1.25 eV": 21, "1.5 eV": 24, "2 eV": 20, "3 eV": 9.6, "5 eV": 6.6}, "plasmonic_quality_−ε1/ε2_at_633_nm": 0.18, "colour_CIELAB": {"L*": 80, "a*": -2, "b*": 7, "C*": 7}, "sunlight_absorbed_by_an_opaque_piece_percent": 45, "daylight_through_a_10_nm_film_percent": 27, "width_of_hyperbolic_range_eV": 0.0, "absorption_of_a_small_sphere_in_water_um2_per_um3": {"400 to 700 nm": 21, "700 to 1350 nm": 5.3}, "mean_interband_ε2_from_800_to_2500_nm": 20}, "ground_state": {"method": "r²SCAN", "program": "dft", "energy_above_hull_meV_per_atom": 22, "magnetic_order": "none"}, "notes_on_the_results": {"notes": ["The free electrons' plasma energy is 3.60 eV (3.2 across c and 4.2 along c). The plasmon is given for light polarised along c, where the crystal conducts best. That polarisation's ε₁ first rises through zero at 1.31 eV, but with an ε₂ of 24 that is too damped to count as a plasmon. The lowest zero that is sharp, or has little loss, is the plasmon at 11.43 eV. By axis, the lowest plasmons are: 6.02 eV (a zero at 0.83 eV is too damped) across c and none under 8 eV (a zero at 1.31 eV is too damped) along c.", "Up to 8 eV, the mean ε₂ of the transitions between bands has local peaks of 25 at 1.6 eV, 6.6 at 5.0 eV and 4.8 at 6.6 eV. For light polarised along c, the ε₂ of the transitions between bands is already over 1 at 0.3 eV, the lowest energy that is looked at, so no onset is given. A clear window, in which it stays under 1 just above the plasmon, is looked for only where the plasmon lies under 5 eV.", "At 633 nm, depending on the polarisation, it reflects 57% across c and 61% along c, a contrast of 4 points.", "Between 0.5 and 5 eV, a small sphere of it in water absorbs with its most prominent peak at 4.12 eV, where its cross-section for each volume is 77 μm² per μm³ and ε is −1.9 + 3.8i for the polarisation that absorbs most. The sphere's plasmon needs ε₁ near −3.5 and a small ε₂.", "From 6.02 eV to 6.76 eV, ε₁ is negative for one polarisation and positive for another, and that is the widest of several such stretches. But to count as hyperbolic it has to be larger in size than ε₂ in both, and no such range is 0.05 eV wide. Within that stretch it comes nearest at 6.44 eV, where ε is 0.89 + 4.5i across c and −0.85 + 5.0i along c."]}, "run_times": {"this_property": ["r²SCAN single point with independent-particle optics (6 atoms, 384 k-points, 192-point k-mesh for the optics, 125 bands, k·p interpolation between the k-points): 69 s on 4 vCPUs (AMD EPYC)."]}}